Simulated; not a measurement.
{"formula": "CaGa2S4", "space_group": "Fddd", "property": "dielectric response", "method": {"name": "r²SCAN perturbation theory, at 0 K", "program": "dft", "known_error": "In our tests against measurements, in r²SCAN, electronic permittivities of main-group and closed-shell compounds were typically 4% too high (65 crystals), and static ones under 20 were 4% off (85, mostly measured at room temperature)."}, "notes": ["The indices and the reflectance, at normal incidence, hold well below the gap and above the vibrations, and the polarisability is by Clausius and Mossotti's relation. A single permittivity is a mean over directions, and the single index and the reflectance follow from the mean electronic permittivity. The principal indices are listed lowest first, and the birefringence is their spread.", "Tensors have x along a and y in the plane of a and b, and a Born tensor is that of the atom at its site's listed position, with a row for each direction of the field. An element's sites are numbered in the structure's order.", "The listed frequencies are harmonic, at Γ and transverse, with each degenerate set given once. Stability away from Γ wasn't calculated.", "The remaining notes are on the crystal's structure and ground state.", "The gap in r²SCAN is typically 20 to 30% too narrow, by our tests."], "caution": "Some of these results are doubtful; see the notes after them.", "structure": {"origin_choice": 2, "cell": {"a": 12.15, "b": 20.129, "c": 20.23}, "sites": [["Ca", "8a", 0.125, 0.125, 0.125], ["Ca", "8b", 0.125, 0.125, 0.625], ["Ca", "16g", 0.125, 0.125, 0.3728], ["Ga", "32h", 0.0861, 0.3043, 0.2498], ["Ga", "32h", 0.1243, 0.2617, 0.7507], ["S", "32h", 0.0008, 0.3439, 0.4986], ["S", "32h", 0.0015, 0.2502, 0.6653], ["S", "32h", 0.0014, 0.0002, 0.9147], ["S", "32h", 0.0158, 0.0814, 0.7512]], "relaxed_in": "r²SCAN", "starting_structure": "a calculated one from the Materials Project"}, "values": {"static_permittivity": 10.3, "electronic_permittivity": 5.19, "ionic_permittivity": 5.11, "refractive_index": 2.28, "principal_refractive_indices": [2.162, 2.269, 2.396], "birefringence": 0.234, "reflectance_below_the_gap": 0.152, "electronic_polarisability_Å3_per_formula_unit": 21.5, "static_permittivity_tensor": [[10.7, 0, 0], [0, 11.3, 0], [0, 0, 8.94]], "electronic_permittivity_tensor": [[5.74, 0, 0], [0, 5.15, 0], [0, 0, 4.67]], "born_charges_e": [{"site": "Ca1", "mean": 2.58, "tensor": [[2.37, 0, 0], [0, 2.54, 0], [0, 0, 2.83]]}, {"site": "Ca2", "mean": 2.6, "tensor": [[2.0, 0, 0], [0, 2.88, 0], [0, 0, 2.92]]}, {"site": "Ca3", "mean": 2.59, "tensor": [[2.18, 0.07, 0], [-0.24, 2.72, 0], [0, 0, 2.87]]}, {"site": "Ga1", "mean": 2.55, "tensor": [[3.06, 0.57, 0.04], [-0.08, 2.8, 0.06], [-0.01, 0.02, 1.79]]}, {"site": "Ga2", "mean": 2.63, "tensor": [[3.14, -0.12, -0.03], [0.39, 2.67, -0.04], [0, -0.01, 2.1]]}, {"site": "S1", "mean": -1.96, "tensor": [[-1.93, 0.21, -0.01], [0.13, -2.56, -0.04], [-0.01, -0.01, -1.41]]}, {"site": "S2", "mean": -1.91, "tensor": [[-2.12, 0.27, 0.08], [0.15, -1.66, 0.05], [0.07, 0, -1.94]]}, {"site": "S3", "mean": -1.91, "tensor": [[-1.66, 0.27, 0.09], [0.14, -2.16, -0.05], [0.07, -0.01, -1.89]]}, {"site": "S4", "mean": -2.0, "tensor": [[-2.67, 0.19, 0], [0.21, -1.81, 0.01], [0, 0, -1.51]]}], "infrared_active_frequencies_cm-1": [55, 72, 77, 77, 82, 82, 84, 86, 93, 96, 99, 105, 105, 110, 114, 117, 121, 123, 134, 135, 142, 144, 144, 151, 154, 164, 172, 176, 180, 182, 184, 198, 201, 202, 203, 204, 206, 210, 275, 276, 289, 291, 291, 305, 316, 317, 332, 333, 335, 337, 340, 341, 361, 361, 361, 369, 369, 372, 380, 380, 390, 395], "permittivity_that_each_adds": [0.03, 0.01, 0.0, 0.0, 0.0, 0.0, 0.0, 0.0, 0.0, 0.05, 0.01, 0.0, 0.08, 0.0, 0.18, 0.1, 0.01, 0.34, 0.09, 0.26, 0.06, 0.1, 0.07, 0.16, 0.01, 0.0, 0.0, 0.0, 0.0, 0.01, 0.0, 0.19, 0.09, 0.17, 0.46, 0.32, 0.73, 0.02, 0.02, 0.1, 0.0, 0.26, 0.0, 0.12, 0.11, 0.09, 0.01, 0.18, 0.09, 0.11, 0.0, 0.16, 0.01, 0.0, 0.02, 0.15, 0.0, 0.0, 0.03, 0.09, 0.0, 0.0], "other_optical_frequencies_cm-1": [73, 74, 81, 82, 83, 89, 91, 92, 92, 93, 95, 96, 97, 97, 97, 100, 103, 111, 116, 116, 116, 118, 119, 120, 122, 125, 129, 129, 144, 144, 145, 145, 148, 151, 155, 155, 160, 166, 167, 170, 173, 174, 175, 178, 179, 180, 181, 182, 184, 186, 186, 190, 192, 193, 193, 197, 200, 203, 204, 206, 207, 208, 212, 285, 286, 286, 289, 292, 296, 297, 298, 298, 305, 305, 308, 313, 314, 315, 315, 335, 341, 344, 344, 359, 360, 360, 360, 364, 364, 365, 366, 367, 374, 390, 390, 396, 398, 398, 402, 406, 406, 410, 411], "highest_polar_longitudinal_frequency_cm-1": 408}, "measured": ["Measured: static permittivity 15 (orthorhombic)."], "ground_state": {"method": "r²SCAN", "program": "dft", "energy_above_hull_meV_per_atom": 0, "magnetic_order": "none"}, "notes_on_the_results": {"notes": ["The k-mesh may be coarse for the vibrations. It wasn't refined further, since a small error in their forces would change the static permittivity by under 4%.", "Of the 5.11 that the ions add to the mean permittivity, 0.73 comes from the vibration at 206 cm⁻¹ (kinetic energy 73% S and 18% Ga) and 0.46 from that at 203 cm⁻¹ (69% S and 22% Ca). The lowest vibration that adds 0.1 or more is at 114 cm⁻¹ (70% Ca, 19% Ga and 10% S), and adds 0.18. The polar vibrations' mean frequency, weighted by what each adds and taken over inverse squares, is 181 cm⁻¹. That leaves out those under 99 cm⁻¹, which together add only 0.10.", "The lowest optical vibration's kinetic energy is 58% Ga and 41% S, and the highest one's 73% S and 27% Ga.", "The structure's symmetry forbids piezoelectricity."]}, "run_times": {"this_property": ["r²SCAN DFPT Γ-point phonons, permittivity and Born charges with their ground state (56 atoms, 2×2×2 k-mesh, further k-points of its own for the field's response): 4.0 min on 16 vCPUs (AMD EPYC)."]}}